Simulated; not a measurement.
{"formula": "MgSbF6", "space_group": "R-3", "property": "a calculation that gave no result", "of": {"calculation": "magnetocrystalline anisotropy", "settings": {"functional": "r2SCAN", "self-consistent": false}}, "method": {"name": "magnetocrystalline anisotropy, for the crystal as relaxed in r²SCAN", "program": "dft"}, "notes": ["The remaining notes are on the crystal's structure and ground state.", "r²SCAN can choose the wrong magnetic order, or give one to a crystal that really has none."], "caution": "The crystal's structure or ground state is in some doubt; see the notes after the results.", "structure": {"cell": {"a": 5.231, "c": 14.037}, "sites": [["Mg", "3a", 0, 0, 0], ["Sb", "3b", 0, 0, 0.5], ["F", "18f", 0.0051, 0.3812, 0.749]], "relaxed_in": "r²SCAN", "starting_structure": "a calculated one from the Materials Project"}, "ground_state": {"method": "r²SCAN", "program": "dft", "energy_above_hull_meV_per_atom": 132, "magnetic_order": "antiferromagnetic"}, "notes_on_the_results": {"notes": ["The anisotropy is not settled, since second variation couldn't be solved, and self-consistent runs alone aren't made for an order of so low a symmetry. The finest k-mesh has 75 points, with a smearing of 0.05 eV.", "The remaining notes are on the crystal's structure and ground state.", "In r²SCAN, a gap as narrow as this crystal's is often half the real one, or less.", "By the formula's charges, its Sb has a partly filled s shell, so in the real crystal those ions may split into two valences, and have no moments. In our tests the lowest forms of BaBiO₃, SrBiO₃ and BiO₂ had two Bi sites and no moments."]}, "run_times": {"this_calculation": ["r²SCAN single point with force-theorem magnetic anisotropy, stopped by an error (16 atoms, 75 k-points, spin-polarised): 47 s on 16 vCPUs (AMD EPYC).", "r²SCAN single point (16 atoms, 75 k-points, spin-polarised): 9 s on 16 vCPUs (AMD EPYC).", "pymatgen, Ewald sums of magnetic dipoles: 1 s on 4 vCPUs (Intel Xeon).", "Together these used 15 vCPU-minutes."]}}